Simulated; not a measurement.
{"formula": "BaSr2As2", "space_group": "P-3m1", "property": "Seebeck coefficient against doping and temperature", "of": {"carriers": "holes"}, "method": {"name": "Boltzmann equation at a constant relaxation time, on HSE06's bands with spin–orbit coupling, as our own script fitted them to its levels and r²SCAN's", "program": "The DFT code and BoltzTraP2 26.3.1", "known_error": "In our only tests with gaps over 1 eV in r²SCAN, on three oxides and TiCoSb, whose gaps reach 2.2 eV, it fell short of all 14 measured coefficients, typically by a third."}, "notes": ["BoltzTraP2 interpolated the bands from 182 k-points that symmetry leaves distinct, and misses further points near the edges by about 3 meV.", "Each mass is that of one parabolic band with as many holes and the same conductivity or Seebeck coefficient.", "The values without an axis are for grains of all orientations side by side.", "While one sign of carrier conducts, the coefficient depends on how the relaxation time changes with energy, and not on its length. The second set of values has scattering in proportion to the density of states, which in doped crystals missed measurements by more, nearly always falling short, and sometimes had the wrong sign.", "Doping only moves the Fermi level in the static crystal's bands, which is crude at 10²¹ per cm³. Phonon drag and polarons are left out, and whether the crystal can be so doped or so heated isn't calculated.", "The remaining notes are on the crystal's structure and ground state.", "The gap in r²SCAN+rVV10 is typically 20 to 30% too narrow, by our tests."], "caution": "Some of these results are doubtful; see the notes after them.", "values": {"net_doping_per_cm3": [1e+18, 1e+19, 1e+20, 1e+21], "seebeck_coefficient_microvolt_per_K": {"300 K": [681, 483, 294, 127], "600 K": [764, 566, 368, 173], "900 K": [799, 600, 402, 204]}, "seebeck_coefficient_with_scattering_by_density_of_states_microvolt_per_K": {"300 K": [570, 372, 184, 67], "600 K": [693, 495, 300, 124], "900 K": [750, 552, 354, 163]}, "seebeck_coefficient_by_axis_microvolt_per_K": {"a": {"300 K": [743, 544, 346, 149], "600 K": [788, 590, 391, 190], "900 K": [813, 615, 416, 216]}, "c": {"300 K": [633, 435, 247, 92], "600 K": [728, 529, 332, 142], "900 K": [771, 573, 375, 179]}}, "conductivity_over_relaxation_time_1e18_per_ohm_m_s": {"300 K": [0.019, 0.19, 1.8, 15], "600 K": [0.012, 0.12, 1.2, 11], "900 K": [0.009, 0.09, 0.89, 8.1]}, "conductivity_over_relaxation_time_by_axis_1e18_per_ohm_m_s": {"a": {"300 K": [0.012, 0.12, 1.3, 13], "600 K": [0.011, 0.11, 1.1, 11], "900 K": [0.0089, 0.089, 0.89, 8.3]}, "c": {"300 K": [0.032, 0.31, 2.8, 17], "600 K": [0.015, 0.15, 1.4, 11], "900 K": [0.0093, 0.093, 0.91, 7.7]}}, "fermi_level_below_the_valence_band_top_eV": {"300 K": [-0.14, -0.08, -0.01, 0.06], "600 K": [-0.35, -0.23, -0.11, 0.03], "900 K": [-0.57, -0.4, -0.22, -0.03]}, "conductivity_mass_in_electron_masses": {"300 K": [1.5, 1.5, 1.6, 1.9], "600 K": [2.3, 2.3, 2.3, 2.6], "900 K": [3.1, 3.1, 3.2, 3.5]}, "seebeck_mass_in_electron_masses": {"300 K": [4.3, 4.3, 4.5, 4.8], "600 K": [4.1, 4.1, 4.1, 3.8], "900 K": [3.5, 3.5, 3.5, 3.3]}, "highest_power_factor_over_relaxation_time_1e10_W_per_m_K2_s": {"300 K": 25, "600 K": 33, "900 K": 34}, "doping_at_that_power_factor_per_cm3": {"300 K": 6e+20, "600 K": 8e+20, "900 K": 1e+21}, "seebeck_coefficient_at_that_power_factor_microvolt_per_K": {"300 K": 160, "600 K": 190, "900 K": 204}, "gap_of_these_bands_eV": 2.01}, "structure": {"cell": {"a": 5.116, "c": 7.905}, "sites": [["Ba", "1a", 0, 0, 0], ["Sr", "2d", "1/3", "2/3", 0.3496], ["As", "2d", "1/3", "2/3", 0.7591]], "relaxed_in": "r²SCAN+rVV10", "starting_structure": "a calculated one from the Alexandria database"}, "ground_state": {"method": "r²SCAN+rVV10", "program": "dft", "energy_above_hull_meV_per_atom": 2, "magnetic_order": "none"}, "notes_on_the_results": {"notes": ["The bands are r²SCAN's, corrected by a fit to HSE06's own levels at 53 k-points. Near the edges the fit misses a point that is left out of it by about 4 meV, on average.", "The bands have a gap of 2.01 eV, against a gap of 1.73 eV in r²SCAN with spin–orbit coupling.", "Within 0.3 eV of their top, the valence bands have maxima at Γ (one valley), at a point near k = (0.17, 0.17, 0.5) (6 valleys, 0.04 eV lower), at M (3 valleys, 0.14 eV lower), at A (one valley, 0.17 eV lower) and further off at other points. Here k is in the reciprocal axes of the conventional cell. Valleys with a barrier of under 15 meV between them count as one.", "The highest power factor is sought among the dopings of 10¹⁷ to 10²¹ per cm³ that give the coefficient the carriers' own sign, and leave the Fermi level within 0.5 eV of the gap. At 900 K it is still rising at one of those limits."]}, "run_times": {"this_property": ["r²SCAN single point, 2 runs (5 atoms): 7 s (75 k-points) and 9 s (288 k-points) on 4 vCPUs (AMD EPYC).", "r²SCAN single point with band energies, 4 runs (5 atoms, 75 k-points): from 8 s (bands at 21 k-points) to 12 s (bands at 61 k-points) on 4 vCPUs (AMD EPYC), summing to 38 s.", "r²SCAN+SOC single point with band energies, 2 runs (5 atoms, 75 k-points): 10 s (bands at 38 k-points) and 18 s (bands at 160 k-points) on 16 vCPUs (AMD EPYC).", "r²SCAN+SOC single point with band energies, 3 runs (5 atoms, 75 k-points): from 9 s (bands at 7 k-points) to 13 s (bands at 18 k-points) on 4 vCPUs (AMD EPYC), summing to 33 s.", "Gaussian-process model of a hybrid's correction to the bands, 3 runs: 1 to 2 s each on 4 vCPUs (AMD EPYC), summing to 4 s.", "HSE06+SOC single point with band energies, 2 runs (5 atoms, 36 k-points, light settings): 63 s (bands at 20 k-points) and 69 s (bands at 26 k-points) on 16 vCPUs (AMD EPYC).", "BoltzTraP2, band interpolation and Boltzmann transport (5 atoms, 8 bands, 182 irreducible k-points): 5 s on 4 vCPUs (AMD EPYC).", "BoltzTraP2, band interpolation and search for valleys (5 atoms, 8 bands, 182 irreducible k-points): 3 s on 4 vCPUs (AMD EPYC).", "Together these used 49 vCPU-minutes."]}}